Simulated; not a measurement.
{"formula": "Ti4CrBi2", "space_group": "I4/mcm", "property": "magnetocrystalline anisotropy and orbital moments", "method": {"name": "r²SCAN with spin–orbit coupling, in the projected form, by second variation, summed by tetrahedra", "program": "dft", "known_error": "On 20 ferromagnetic metals in our tests, given their measured structures and orders, it had the measured easy direction for 16 and the anisotropy constant within a factor of two for 10, but another order can reverse its sign. r²SCAN has no unique form for spins that can tilt. On 60 random magnets with small cells, in the DFT code but with smearing, older PAW data and coarser k-meshes, the spin–orbit part in its multicollinear form, which we trust less, differed from the projected form's by a median of 21%, and had the other sign for 6. In the projected form, second variation came within 10% of self-consistent runs for 56 of the 58 of those that had both."}, "notes": ["With so heavy an element, second variation can be a third off a self-consistent result.", "The anisotropy is for 0 K, and includes the dipolar energy. We haven't tested the orbital moments against measurements.", "The remaining notes are on the crystal's structure and ground state.", "r²SCAN can give a metal moments that are too large, or that the real one lacks, and can choose the wrong order."], "values": {"anisotropy_constant_MJ_per_m3": 0.26, "anisotropy_energy_meV_per_magnetic_atom": 0.23, "easy_axis": "c", "direction_is_clear_of_the_k_point_error": true, "orbital_moments_μB": {"spins along c": {"Ti": -0.004, "Cr": -0.006, "Bi": 0.008}, "spins along a": {"Ti": -0.007, "Cr": -0.017, "Bi": 0.006}}}, "structure": {"cell": {"a": 10.515, "c": 5.113}, "sites": [["Ti", "16k", 0.079, 0.1925, 0], ["Cr", "4a", 0, 0, 0.25], ["Bi", "8h", 0.1416, 0.6416, 0]], "relaxed_in": "r²SCAN", "starting_structure": "a calculated one from the Materials Project"}, "ground_state": {"method": "r²SCAN", "program": "dft", "energy_above_hull_meV_per_atom": 0, "magnetic_order": "ferrimagnetic"}, "notes_on_the_results": {"notes": ["Spin–orbit coupling is added to the collinear state by second variation. In r²SCAN the spin moments within atomic spheres are Ti 0.27, Cr −1.15, Bi −0.04 μB.", "The easy axis is c. Spins at right angles to it, along a, cost 0.233 meV per magnetic atom more, so K = 0.264 MJ/m³, to within about 0.050 from the k-points and how they are summed.", "In meV per magnetic atom, the energy along a less that along c is made of +0.303 from spin–orbit coupling in second variation with smearing, −0.088 from removing the smearing and +0.018 from the dipolar fields between the atoms (without a sample's shape). Half the change in each element's spin–orbit energy is Ti −0.015, Cr +0.060, Bi +0.200. That splits what two elements cause together equally between them, and would add up to the first part if second order were exact.", "Orbital moments are means over a site's atoms, projected on orthogonalised (Löwdin) atomic orbitals, in second variation, and positive where parallel to the atom's spin.", "The dipolar part is summed over the spin density of the run without spin–orbit coupling. It leaves out each atom's field on itself, taking an atom to be all the points that lie nearest to it.", "In its projected form, r²SCAN sees the spin density only along the direction that is being tested, so a tilt of the spins away from that direction has no exchange field.", "The finest k-mesh has 1,536 points. The directions' energies are summed on it by tetrahedra, which have no smearing but converge more slowly with the k-mesh. The density, the spin and orbital moments and the elements' shares have a Gaussian smearing of 0.1 eV. The PAW data and the cutoff, of 528 eV, are the defaults of the DFT code."]}, "run_times": {"this_property": ["r²SCAN single point (14 atoms, 192 k-points, spin-polarised): 48 s on 8 vCPUs (Intel Xeon).", "NumPy and SciPy, dipolar sum over the spin density: 9 s on 8 vCPUs (Intel Xeon).", "r²SCAN single point with force-theorem magnetic anisotropy, continued from the converged state (14 atoms, 192 k-points, 1,536-point k-mesh for the non-self-consistent bands, spin-polarised): 4.5 min on 8 vCPUs (Intel Xeon).", "Together these used 43 vCPU-minutes."]}}